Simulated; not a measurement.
{"formula": "Ba3SrAs3", "space_group": "P2_13", "property": "Bader charges", "method": {"name": "r²SCAN+rVV10, with Bader's analysis of the density", "program": "our DFT code", "known_error": "In our tests on over 100 crystals, our DFT code's and VASP's mean charges of an element differed by 0.01 e in the median, and by about 0.3 e at most, in perchlorates, where our DFT code's match a calculation with all the electrons."}, "notes": ["A Bader charge is not an oxidation state: in a salt it's usually smaller, and in an alloy it also counts how the atoms share the space.", "Our own script averages the atoms' charges, and gives any maximum of the density on a bond between two like atoms of a non-metal or metalloid to those atoms.", "Electrons between the atoms, as in an electride, count as an atom's unless the density has a maximum there."], "caution": "The crystal's structure or ground state is in some doubt; see the notes after the results.", "values": {"mean_charges_e": {"Ba": 1.26, "Sr": 1.4, "As": -1.72}, "mean_basin_volumes_Å3": {"Ba": 28.5, "Sr": 21.5, "As": 42.7}}, "structure": {"cell": {"a": 9.797}, "sites": [["Ba", "4a", 0.0718, 0.0718, 0.0718], ["Ba", "4a", 0.3199, 0.3199, 0.3199], ["Ba", "4a", 0.571, 0.571, 0.571], ["Sr", "4a", 0.8196, 0.8196, 0.8196], ["As", "12b", 0.0052, 0.7505, 0.12]], "relaxed_in": "r²SCAN+rVV10", "starting_structure": "a calculated one from the Alexandria database"}, "ground_state": {"method": "r²SCAN+rVV10", "program": "our DFT code", "energy_above_hull_meV_per_atom": 56, "magnetic_order": "ferromagnetic", "kind_of_order_is_decided_in_this_method": false}, "notes_on_the_results": {"notes": ["The remaining notes are on the crystal's structure and ground state.", "The magnetic order is undecided, since the lowest states are too close to rank with confidence. DFT often gives a metal weak moments that the real one lacks, so this one's may not be real.", "The ground state's Fermi level lies about 0.4 eV below a gap of about 1.5 eV, with 4 holes between them for every 28 atoms."]}, "run_times": {"this_property": ["Our DFT code, r²SCAN+rVV10 single point with Bader charges (28 atoms, 5×5×5 k-mesh, spin-polarised): 3.6 min on 16 vCPUs (Intel Xeon)."]}}